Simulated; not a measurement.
{"series": "Exchange of hydroxide, oxide or water for NH₃, to give Ti(IV) with 1 × ammonia, at a net charge of q", "what_changes": "the net charge q, by protons", "about": "These values are gathered from the members' own records, and the series may have further members that aren't given here. A pair of members is compared in the methods that have both. The methods disagree on it if two put it in opposite orders, each by more than any stated margin, and it's otherwise too close to tell if one is within that margin. Signs are counted likewise. A percentage is null where the mean size is within the margin. Agreement between methods doesn't show that they're right.", "quantities": [{"quantity": "log₁₀ K of exchange, with 12 outer waters", "methods_and_checks": ["Single points in def2-TZVPD and SMD water, with any CCSD(T) in a local approximation (DLPNO) and near its basis limit, on B3LYP-D4's structures and vibrations of the lowest forms that a learned potential proposed, at 25 °C. Any CCSD(T) has ωB97M-V's outer waters. All methods share their arrangements, which scatter by about 6 kJ/mol a solute, so small differences between members may be chance. We found too few measured constants of this sort to check it. As a rough guide, this is the check of our binding constants. Against 553 binding constants that were measured, or follow from measured constants, ωB97M-V's values with 12 outer waters were 2.5 powers of ten off on average (50% of their mean size), with a mean error of +1.8.", "The local approximation can err more for a metal's oxo ions than for other species. On seven such reactions it was within 0.04 eV of canonical CCSD(T) for four, and off by 1.0, 2.2 and 2.3 powers of ten for the rest, the last being for HMnO₄'s pKa with no outer waters, which it puts at −2.0 against the canonical −4.3 (about 50% off)."], "members": [{"member": "q = +2", "note": "[TiO(H₂O)₅]²⁺ + NH₃ ⇌ [TiO(NH₃)(H₂O)₄]²⁺ + H₂O.", "ωB97M-V": 7.0, "PBE0-D3(BJ)": 6.8, "r²SCAN-D4": 6.2, "CCSD(T)": 6.8}, {"member": "q = 0", "note": "[Ti(OH)₄(H₂O)₂] + NH₃ ⇌ [Ti(NH₃)(OH)₄(H₂O)] + H₂O. Its record lists a doubt.", "ωB97M-V": 4.8, "PBE0-D3(BJ)": 4.6, "r²SCAN-D4": 3.6, "CCSD(T)": 5.1}], "agreement": {"margin": 0.5, "all methods": {"on_each_member's_sign": {"agree": 2, "disagree": 0}, "on_each_pair's_order": {"agree": 1, "disagree": 0}}, "PBE0-D3(BJ) against ωB97M-V": {"on_each_member's_sign": {"agree": 2, "disagree": 0}, "on_each_pair's_order": {"agree": 1, "disagree": 0}, "mean_difference": -0.2, "mean_absolute_difference_as_percent_of_the_mean_size": 3.4, "mean_absolute_difference_in_changes_between_members_as_percent_of_their_mean_size": 0.0}, "r²SCAN-D4 against ωB97M-V": {"on_each_member's_sign": {"agree": 2, "disagree": 0}, "on_each_pair's_order": {"agree": 1, "disagree": 0}, "mean_difference": -1.0, "mean_absolute_difference_as_percent_of_the_mean_size": 16.9, "mean_absolute_difference_in_changes_between_members_as_percent_of_their_mean_size": 18.2}, "CCSD(T) against ωB97M-V": {"on_each_member's_sign": {"agree": 2, "disagree": 0}, "on_each_pair's_order": {"agree": 1, "disagree": 0}, "mean_difference": 0.05, "mean_absolute_difference_as_percent_of_the_mean_size": 4.2, "mean_absolute_difference_in_changes_between_members_as_percent_of_their_mean_size": 22.7}}}, {"quantity": "log₁₀ K of exchange, with no outer waters", "methods_and_checks": ["Single points in def2-TZVPD and SMD water, with any CCSD(T) in a local approximation (DLPNO) and near its basis limit, on B3LYP-D4's structures and vibrations of the lowest forms that a learned potential proposed, at 25 °C. Each species' form was chosen by ωB97M-V, allowing for outer waters, and so needn't be its lowest without them, or in another method. We found too few measured constants of this sort to check it. As a rough guide, this is the check of our binding constants. Against 553 binding constants that were measured, or follow from measured constants, ωB97M-V's values with no outer waters were 9.3 powers of ten off on average (185% of their mean size), with a mean error of +9.3.", "The local approximation can err more for a metal's oxo ions than for other species. On seven such reactions it was within 0.04 eV of canonical CCSD(T) for four, and off by 1.0, 2.2 and 2.3 powers of ten for the rest, the last being for HMnO₄'s pKa with no outer waters, which it puts at −2.0 against the canonical −4.3 (about 50% off)."], "members": [{"member": "q = +2", "note": "[TiO(H₂O)₅]²⁺ + NH₃ ⇌ [TiO(NH₃)(H₂O)₄]²⁺ + H₂O.", "ωB97M-V": 5.3, "PBE0-D3(BJ)": 6.0, "r²SCAN-D4": 5.4, "LC-ωPBE-D3(BJ)": 6.2, "CCSD(T)": 5.1}, {"member": "q = 0", "note": "[Ti(OH)₄(H₂O)₂] + NH₃ ⇌ [Ti(NH₃)(OH)₄(H₂O)] + H₂O. Its record lists a doubt.", "ωB97M-V": 3.0, "PBE0-D3(BJ)": 3.7, "r²SCAN-D4": 3.1, "LC-ωPBE-D3(BJ)": 3.8, "CCSD(T)": 3.3}], "agreement": {"margin": 0.5, "all methods": {"on_each_member's_sign": {"agree": 2, "disagree": 0}, "on_each_pair's_order": {"agree": 1, "disagree": 0}}, "PBE0-D3(BJ) against ωB97M-V": {"on_each_member's_sign": {"agree": 2, "disagree": 0}, "on_each_pair's_order": {"agree": 1, "disagree": 0}, "mean_difference": 0.7, "mean_absolute_difference_as_percent_of_the_mean_size": 16.9, "mean_absolute_difference_in_changes_between_members_as_percent_of_their_mean_size": 0.0}, "r²SCAN-D4 against ωB97M-V": {"on_each_member's_sign": {"agree": 2, "disagree": 0}, "on_each_pair's_order": {"agree": 1, "disagree": 0}, "mean_difference": 0.1, "mean_absolute_difference_as_percent_of_the_mean_size": 2.4, "mean_absolute_difference_in_changes_between_members_as_percent_of_their_mean_size": 0.0}, "LC-ωPBE-D3(BJ) against ωB97M-V": {"on_each_member's_sign": {"agree": 2, "disagree": 0}, "on_each_pair's_order": {"agree": 1, "disagree": 0}, "mean_difference": 0.85, "mean_absolute_difference_as_percent_of_the_mean_size": 20.5, "mean_absolute_difference_in_changes_between_members_as_percent_of_their_mean_size": 4.3}, "CCSD(T) against ωB97M-V": {"on_each_member's_sign": {"agree": 2, "disagree": 0}, "on_each_pair's_order": {"agree": 1, "disagree": 0}, "mean_difference": 0.05, "mean_absolute_difference_as_percent_of_the_mean_size": 6.0, "mean_absolute_difference_in_changes_between_members_as_percent_of_their_mean_size": 21.7}}}, {"quantity": "the product's shortest bond from the centre to that ligand, in Å", "methods_and_checks": ["B3LYP-D4 in C-PCM water, with no outer waters. Each species' form was chosen by ωB97M-V, allowing for outer waters, and so needn't be its lowest without them, or in another method."], "members": [{"member": "q = +2", "note": "In [TiO(NH₃)(H₂O)₄]²⁺.", "B3LYP-D4": 2.162}, {"member": "q = 0", "note": "In [Ti(NH₃)(OH)₄(H₂O)].", "B3LYP-D4": 2.304}]}]}